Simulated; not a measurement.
{"formula": "SrClF", "space_group": "P4/nmm", "property": "the elastic constants, and the bulk, shear and Young's moduli, in a hybrid", "method": {"name": "small strains in a hybrid, starting from the crystal as relaxed in PBE0", "program": "dft", "run_in": "PBE0", "as_run": ["The DFT code strained the relaxed crystal in PBE0. Its stresses are corrected for a coarse k-mesh by runs of r²SCAN."], "in_general": "The crystal is strained slightly along each independent direction, in the hybrid that relaxed it and its own magnetic order. Each cell's atoms are relaxed on a coarse k-mesh, and r²SCAN's change of stress on a fine one corrects for that, except in a magnetic or correlated insulator, or where a strain nearly closes r²SCAN's gap. The moduli are Hill's means at 0 K. The DFT code relaxes the crystal and each strained cell's atoms, and gives the stresses. Our own scripts combine them and fit the constants."}, "notes": ["The DFT code strained the relaxed crystal in PBE0. Its stresses are corrected for a coarse k-mesh by runs of r²SCAN."], "structure": {"origin_choice": 2, "cell": {"a": 4.136, "c": 7.001}, "sites": [["Sr", "2c", 0.25, 0.25, 0.1996], ["Cl", "2c", 0.25, 0.25, 0.6445], ["F", "2a", 0.75, 0.25, 0]], "relaxed_in": "PBE0", "starting_structure": "a measured one from the Crystallography Open Database"}, "values": {"bulk_modulus_in_GPa": 50, "shear_modulus_in_GPa": 25, "Young's_modulus_in_GPa": 65}, "notes_on_the_results": {"notes": ["Elastic constants in GPa (atoms relaxed under strains of about 1%, x along a and y in the plane of a and b): C₁₁ = 88.7, C₁₂ = 26.2, C₁₃ = 39.0, C₃₃ = 69.1, C₄₄ = 26.7, C₆₆ = 28.4.", "A polycrystal, by Hill's mean: bulk modulus 50.5 GPa, shear modulus 25.2 GPa, Young's modulus 64.8 GPa, Poisson's ratio 0.29.", "Held at the hybrid's lattice and not its own, and with its atoms relaxed, r²SCAN gives a bulk modulus of 51.9 GPa and a shear modulus of 26.8 GPa."]}, "run_times": {"this_calculation": ["r²SCAN relaxation in a fixed cell for the elastic constants, 5 runs (6 atoms, 150 k-points): from 9 s (4 steps) to 13 s (3 steps) on 4 vCPUs (Intel Xeon), summing to 56 s.", "PBE0 relaxation in a fixed cell for the elastic constants, 4 runs (6 atoms, 32 k-points, 2 steps): 7 s each on 16 vCPUs (AMD EPYC), summing to 28 s.", "r²SCAN single point for the elastic constants, 8 runs (6 atoms): from 4 s (32 k-points) to 6 s (150 k-points) on 4 vCPUs (Intel Xeon), summing to 39 s.", "Together these used 14 vCPU-minutes."]}}